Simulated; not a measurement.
{"formula": "SmPd2Ga2", "space_group": "I4/mmm", "property": "phonon-limited electrical resistivity", "method": {"name": "Harmonic phonons and their coupling to the electrons by linear response in r²SCAN, without spin–orbit coupling, and then the Boltzmann equation, whose result our own script scales to the converged plasma energy", "program": "our DFT code", "known_error": "In our tests it gave 0.35 to 1.6 times the measured resistivities of 37 compounds, and typically 0.85 times, but no crystal in those tests has 4f moments."}, "notes": ["The mesh of phonons stands for a supercell 12 Å wide. The electrons' smearing of 0.4 eV, with which the phonons were calculated, can hide a weak charge-density wave. For the sums over the Fermi surface, the phonons and their coupling were interpolated onto a much denser mesh.", "The resistivity that is given without an axis is the inverse of the conductivity's mean over directions, the mean free path is a mean too, and the plasma energy a root mean square.", "Spin fluctuations are left out, and if they are strong here they would add to the resistivity. The 4f moments of Sm, which would scatter the carriers too, are left out.", "In our tests on 20 superconductors, λ in r²SCAN was typically 1.5 times the value inferred from experiment.", "The remaining notes are on the crystal's structure and ground state.", "A real form can lie above another if it is made at high pressure or temperature. DFT can also misrank two forms, as r²SCAN puts rutile above anatase, and hcp Co above bcc.", "Sm is calculated as trivalent, with its 4f electrons held in the core, so their moment and levels are left out. Its PAW file is pslibrary's, regenerated with an added f projector that was set by agreement with VASP."], "caution": "The crystal's structure or ground state is in some doubt; see the notes after the results.", "structure": {"cell": {"a": 4.219, "c": 10.456}, "sites": [["Sm", "2a", 0, 0, 0], ["Pd", "4d", 0, 0.5, 0.25], ["Ga", "4e", 0, 0, 0.3792]], "relaxed_in": "r²SCAN", "starting_structure": "a measured one from the Crystallography Open Database"}, "values": {"resistivity_300K_microohm_cm": 24, "resistivity_by_axis_300K_microohm_cm": {"a": 25, "c": 23}, "resistivity_rise_300K_percent_per_K": 0.35, "resistivity_77K_microohm_cm": 4.9, "resistivity_of_8nm_wire_along_best_of_three_axes_300K_microohm_cm": 33, "current_weighted_mean_free_path_300K_nm": 4.7, "drude_lifetime_300K_fs": 6.7, "electronic_thermal_conductivity_by_wiedemann_franz_300K_W_per_m_K": 30, "plasma_energy_eV": 5.5, "plasma_energy_by_axis_eV": {"a": 5.4, "c": 5.6}, "root_mean_square_fermi_speed_1e6_m_per_s": 0.58, "states_of_both_spins_at_fermi_level_per_eV_per_atom": 0.64, "electron_phonon_coupling_lambda": 0.58, "transport_electron_phonon_coupling": 0.62, "phonon_energy_below_which_half_of_the_transport_coupling_lies_meV": 9.9, "phonon_energy_below_which_half_of_the_resistivity_at_77K_lies_meV": 8.9}, "ground_state": {"method": "r²SCAN", "program": "our DFT code", "energy_above_hull_meV_per_atom": 26, "magnetic_order_without_4f_moments": "none"}, "notes_on_the_results": {"notes": ["In μΩ cm, the resistivity is 1207 times the transport coupling, λ_tr, over the square of the plasma energy in eV, times 0.98 for how fully 300 K excites the phonons, and times 1.00 for the rest: the current favours the states that scatter least, and the bands change within kT of the Fermi level. The rise with temperature and the value at 77 K are by Ziman's formula, which at 77 K lay 10 to 80% above the full Boltzmann equation in our tests.", "The wire is a square one along c, the best of three directions at right angles, whose walls scatter every electron diffusely. Wires in other directions may differ: in our two tests on cubic metals, they gave up to 7% more in NiAl, and about twice as much in ReO₃.", "The mean free path isn't scaled to the converged plasma energy, and its convergence with the mesh for the Fermi surface wasn't checked. With an eighth of the points on the mesh for the Fermi surface, the resistivity comes out 2% higher, and changes by up to 2% along single directions, and the wire's differs by under 1%. The full mesh's density of states is within 3% of the converged one. The phonons' own mesh wasn't refined. At q = (0.5, 0, 0.5) in the reciprocal axes of the cell that is given, where a distortion would double the primitive cell, the phonons are merely interpolated, so an instability there could be missed.", "The remaining notes are on the crystal's structure and ground state.", "Another structure of this formula, one built by analogy with a form of CePd₂Ga₂, in space group P4/nmm, lies 21 meV per atom below the crystal."]}, "run_times": {"this_property": ["Our DFT code, r²SCAN single point, 2 runs (5 atoms): 3 s (128 k-points) and 6 s (972 k-points) on 4 vCPUs.", "Our DFT code, r²SCAN relaxation (5 atoms, 400 k-points, 2 steps): 8 s on 4 vCPUs (Intel Xeon 6975P-C).", "Our DFT code, r²SCAN DFPT electron–phonon coupling with its ground state, Boltzmann resistivity and Eliashberg equations (5 atoms, 432 k-points, 16-point q-mesh, 8,192-point fine k- and q-mesh): 2.1 h on 16 vCPUs (Intel Xeon).", "Together these used 33 vCPU-hours."]}}